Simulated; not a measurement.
{"formula": "LaNb2Ge2", "space_group": "I4/mmm", "property": "optical response and colour of a metal", "method": {"name": "r²SCAN", "program": "dft", "known_error": "In our tests on 21 metals, its reflectance near 633 nm missed the measured one by 4 percentage points in the median, but by 19 to 28 in copper, TiN and AuAl₂, and in an earlier test by 38 in VN."}, "notes": ["The spectrum is that of independent particles, without local fields or spin–orbit coupling. The free electrons' damping isn't calculated, but taken as 0.1 eV. The transitions between bands are smeared by 0.1 eV, and their lifetimes, which would smooth peaks and dips, are left out.", "A reflectance is a flat surface's at normal incidence, and the colour is that of its mirror reflection in daylight. They and ε are means over polarisations. The film is free-standing and has that mean ε, and the sunlight is AM1.5G. The sphere is far smaller than the wavelength, and a value for a range is a mean over photon energy. The dip is the lowest clear local minimum from 390 to 750 nm, and its place is only rough.", "r²SCAN misplaces the f levels of La, so the transitions from or to them are unreliable.", "The lowest plasmon is taken as the first energy at which ε₁ rises through zero with an ε₂ under 2, or under 5 if that zero is sharp. The strongest peak of energy loss can lie far higher. Over 8 eV ε₁ often grazes zero, so the plasmon can be many eV wide, and another zero could have counted. Its energy hasn't been tested against measurement."], "values": {"unscreened_plasma_energy_of_free_electrons_eV": 3.59, "least_unscreened_plasma_energy_over_polarisations_eV": 1.93, "polarisation_of_plasmon_and_onset": "across c", "lowest_plasmon_eV": 16.02, "interband_onset_eV": null, "reflectance_percent": {"450 nm": 49, "550 nm": 53, "633 nm": 54, "650 nm": 54}, "permittivity_at_633_nm": {"ε1": 5.2, "ε2": 25}, "dip_in_reflectance": {"wavelength_nm": 470, "reflectance_percent": 49}, "interband_ε2": {"0.5 eV": 19, "0.75 eV": 20, "1 eV": 17, "1.25 eV": 22, "1.5 eV": 27, "2 eV": 24, "3 eV": 20, "5 eV": 9.1}, "colour_CIELAB": {"L*": 78, "a*": 0, "b*": 3, "C*": 3}, "sunlight_absorbed_by_an_opaque_piece_percent": 47, "daylight_through_a_10_nm_film_percent": 21, "width_of_hyperbolic_range_eV": 0.23, "absorption_of_a_small_sphere_in_water_um2_per_um3": {"400 to 700 nm": 12, "700 to 1350 nm": 4.0}, "mean_interband_ε2_from_800_to_2500_nm": 21}, "structure": {"cell": {"a": 4.136, "c": 12.221}, "sites": [["La", "2a", 0, 0, 0], ["Nb", "4d", 0, 0.5, 0.25], ["Ge", "4e", 0, 0, 0.3925]], "relaxed_in": "r²SCAN", "starting_structure": "a calculated one from the Alexandria database"}, "ground_state": {"method": "r²SCAN", "program": "dft", "energy_above_hull_meV_per_atom": 23, "magnetic_order": "none"}, "notes_on_the_results": {"notes": ["The free electrons' plasma energy is 3.59 eV (4.2 across c and 1.9 along c). The plasmon is given for light polarised across c, where the crystal conducts best. That polarisation's ε₁ first rises through zero at 0.85 eV, but with an ε₂ of 14 that is too damped to count as a plasmon. The lowest zero that is sharp, or has little loss, is the plasmon at 16.02 eV.", "Up to 8 eV, the mean ε₂ of the transitions between bands has local peaks of 27 at 1.6 eV and 11 at 5.6 eV. For light polarised across c, the ε₂ of the transitions between bands is already over 1 at 0.3 eV, the lowest energy that is looked at, so no onset is given. A clear window, in which it stays under 1 just above the plasmon, is looked for only where the plasmon lies under 5 eV.", "The absorption of a small sphere of it in water has no strong, clear peak between 0.5 and 5 eV, but rises to 52 μm² per μm³ by 5 eV. The sphere's plasmon needs ε₁ near −3.5 and a small ε₂.", "From 0.36 eV to 0.59 eV the crystal is hyperbolic: ε₁ is negative for one polarisation and positive for another, and in both larger in size than ε₂. The loss matters least at 0.46 eV, where ε is −58 + 37i across c and 35 + 22i along c. Its lower end is set by the positive ε₁, and just beyond it ε is 21 + 22i along c. Its upper end is set by the positive ε₁, and just beyond it ε is 36 + 37i along c."]}, "run_times": {"this_property": ["r²SCAN single point with independent-particle optics (5 atoms, 576 k-points, 53 empty bands, k·p interpolation between the k-points): 3.8 min on 4 vCPUs (AMD EPYC)."]}}